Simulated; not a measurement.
{"material": "Ni₃Ga on SiGe(001)", "family": "metallic compounds on silicon and germanium", "design": {"semiconductor": "SiGe", "face": "(001)", "contact": "Ni3Ga"}, "name": "Ni₃Ga on SiGe(001)", "semiconductor": "SiGe", "semiconductor_face": "(001)", "contact": "Ni3Ga", "contact_structure": "Cu₃Au type", "contact_space_group": "Pm-3m", "spin": "collinear, started from parallel moments", "terminating_element": null, "segregated_element": null, "method": "Periodic cells of alternating semiconductor and contact, each with two interfaces and its own orientation of the contact, which takes the strain. The learned potential PET-MAD chose each cell's endings and arrangement. Our DFT code then relaxed all but the semiconductor's middle in r²SCAN (PAW, 480 eV). A barrier joins r²SCAN's Fermi level to the bulk's HSE06 band edges through the electrostatic potential in that middle, with spin–orbit coupling in the valence edge. It and the interface energy are means of the cell's two interfaces. The interface energy is against the bulk semiconductor and the strained contact, whose strain energy is r²SCAN's, at the chemical potentials given, which are in the middle of any range that is left free, and against the pure element for any added atoms. What any stress in that crystal adds to their difference is taken out. The comparison with measurements doesn't test that strain energy. The interface energy with no reservoir has each cell at the potentials that favour it least, of those that the two crystals allow. A relaxation has settled once its forces are under 0.12 eV/Å and the next step promises under 0.03 eV, or once they are under 0.35 eV/Å and two steps have gained under 0.03 eV.", "check_against_measurements": {"summary": "This method failed its comparison with measurements on such contacts. Against published barriers of 12 compound contacts on Si and Ge, half of them sputtered nitrides and most with one reading, it was 0.30 eV off (root mean square). The difference between two contacts was 0.36 eV off, which is worse than the 0.26 eV of predicting none, and had the right sign in only 7 of 18 pairs that differ by 0.2 eV or more. Three of the nitrides, including the worst miss, had an amorphous layer at the interface, which the calculation lacks, but it fails without them too. SiGe and interface energies are unchecked. So these values are this method's, and aren't known to be a real contact's.", "properties": {}}, "notes": ["every interface is clean and at 0 K; the search lets the outer 3 to 4 Å of each crystal mix, which for a reactive metal can take up most or all of the contact, as that may be only 11 Å thick", "the search is short and can miss the lowest arrangement, and the barriers have no image lowering or band bending", "the k-mesh is shifted to leave out the zone's centre, so states at a band's very edge aren't sampled; a negative barrier means that the Fermi level lies in the band, and its size is rough", "VASP supplied the band edges' small steps from the k-mesh to the true extrema, and the spin–orbit shift", "SiGe is an ordered crystal, which stands for the alloy with equal parts"], "caution": "Some of these results are doubtful; see the notes after them.", "electron_barrier_eV": 0.84, "hole_barrier_eV": 0.19, "hse06_band_gap_eV": 1.03, "interface_energy_J_per_m2": 0.35, "interface_energy_with_no_reservoir_J_per_m2": 0.61, "values_are": "means over the cells", "cells_without_a_result": 0, "barrier_standard_error_eV": 0.14, "barrier_standard_error_is": "from the 0.14 eV by which such a contact's cells usually scatter", "chemical_potentials_against_the_elements_eV": {"Si": 0.01, "Ge": 0.01, "Ni": -0.18, "Ga": -0.57}, "cells": [{"contact_face": "(100)", "contact_strains_percent": [-0.9, -0.9], "area_angstrom2": 61.5, "formula": "Ga20Ge32Ni70Si36", "electron_barrier_eV": 0.84, "hole_barrier_eV": 0.19, "interface_energy_J_per_m2": 0.35, "depth_of_the_deepest_atom_whose_bonding_differs_from_the_bulks_angstrom": 4.1, "k_mesh": [4, 4, 1], "largest_force_eV_per_angstrom": 0.061, "relaxation_settled": true, "thickest_mixed_layer_angstrom": 2.6, "contact_atoms": 90, "contact_atoms_over_3.6_angstrom_from_the_semiconductors": 50, "structure_from_the_learned_potential": {"lattice_angstrom": [[7.841, 0.0, 0.0], [0.0, 7.841, 0.0], [-2.558, 3.528, 38.27]], "species": ["Ga", "Ga", "Ga", "Ni", "Ni", "Ni", "Ga", "Ga", "Ni", "Ni", "Ni", "Si", "Ni", "Si", "Ni", "Ni", "Si", "Si", "Ni", "Ni", "Ge", "Ni", "Ge", "Ni", "Ni", "Ge", "Ge", "Ni", "Si", "Si", "Si", "Si", "Ge", "Ge", "Ge", "Ge", "Si", "Si", "Si", "Si", "Ge", "Ge", "Ge", "Ge", "Si", "Si", "Si", "Si", "Ge", "Ge", "Ge", "Ge", "Si", "Si", "Si", "Si", "Ge", "Ge", "Ge", "Ge", "Si", "Si", "Si", "Si", "Ge", "Ge", "Ge", "Ge", "Si", "Si", "Si", "Si", "Ge", "Ge", "Ge", "Ge", "Si", "Si", "Si", "Si", "Ge", "Ge", "Ge", "Ni", "Ni", "Ni", "Ge", "Si", "Si", "Ni", "Si", "Ni", "Ni", "Si", "Ni", "Ni", "Ni", "Ni", "Ga", "Ni", "Ni", "Ni", "Ga", "Ga", "Ni", "Ga", "Ni", "Ga", "Ni", "Ni", "Ni", "Ni", "Ni", "Ni", "Ni", "Ni", "Ni", "Ni", "Ga", "Ni", "Ga", "Ni", "Ga", "Ni", "Ga", "Ni", "Ga", "Ni", "Ni", "Ni", "Ni", "Ni", "Ni", "Ni", "Ni", "Ni", "Ni", "Ni", "Ga", "Ni", "Ga", "Ni", "Ga", "Ni", "Ga", "Ni", "Ga", "Ni", "Ni", "Ni", "Ni", "Ni", "Ni", "Ni", "Ni", "Ni", "Ni", "Ni"], "cartesian_positions_angstrom": [[0.718, 1.026, -14.492], [5.507, 7.372, -14.51], [3.876, 2.79, -14.453], [1.524, 3.461, -14.426], [3.173, 0.418, -14.387], [4.773, 5.079, -14.393], [2.374, 5.81, -14.348], [7.021, 4.042, -14.368], [7.764, 6.317, -14.329], [6.21, 1.793, -14.12], [3.898, 6.706, -12.633], [4.596, 1.149, -12.533], [7.471, 7.808, -12.49], [6.131, 5.815, -12.54], [5.206, 3.561, -12.514], [0.418, 2.295, -12.399], [2.047, 0.54, -12.373], [1.449, 4.23, -12.333], [1.702, 6.304, -11.6], [2.859, 2.509, -11.496], [3.663, 4.771, -11.175], [6.194, 1.883, -11.049], [7.075, 3.942, -11.005], [5.556, 7.394, -10.985], [7.508, 6.089, -10.401], [0.099, 0.588, -10.292], [4.075, 1.12, -9.956], [3.608, 6.598, -9.836], [1.882, 1.949, -9.274], [1.588, 5.858, -9.211], [5.702, 6.06, -9.022], [5.978, 1.979, -8.818], [2.153, 7.817, -7.759], [1.816, 3.911, -7.761], [5.779, 4.042, -7.63], [6.031, 0.009, -7.446], [3.801, 3.918, -6.293], [3.995, 0.005, -6.216], [-0.075, 3.924, -6.263], [0.192, -0.011, -6.226], [3.921, 5.881, -4.852], [3.921, 1.96, -4.852], [0.0, 5.881, -4.852], [0.0, 1.96, -4.852], [5.881, 1.96, -3.465], [5.881, 5.881, -3.465], [1.96, 1.96, -3.465], [1.96, 5.881, -3.465], [5.881, 3.921, -2.079], [5.881, 0.0, -2.079], [1.96, 3.921, -2.079], [1.96, 0.0, -2.079], [0.0, 0.0, -0.693], [0.0, 3.921, -0.693], [3.921, 0.0, -0.693], [3.921, 3.921, -0.693], [0.0, 1.96, 0.693], [0.0, 5.881, 0.693], [3.921, 1.96, 0.693], [3.921, 5.881, 0.693], [1.96, 5.881, 2.079], [1.96, 1.96, 2.079], [5.881, 5.881, 2.079], [5.881, 1.96, 2.079], [1.96, 0.0, 3.465], [1.96, 3.921, 3.465], [5.881, 0.0, 3.465], [5.881, 3.921, 3.465], [3.921, 3.921, 4.852], [3.921, 0.0, 4.852], [7.841, 3.921, 4.852], [7.841, 0.0, 4.852], [3.924, 5.894, 6.218], [3.979, 1.938, 6.199], [7.832, 5.852, 6.292], [7.918, 1.982, 6.267], [2.007, 5.644, 7.649], [2.092, 2.223, 7.654], [5.912, 1.997, 7.667], [5.81, 5.889, 7.702], [5.027, 3.91, 8.879], [1.898, 0.201, 8.959], [5.232, 0.01, 9.05], [2.65, 3.921, 9.077], [7.28, 1.418, 9.449], [1.26, 5.949, 9.737], [0.502, 3.49, 9.738], [7.17, 7.002, 10.39], [3.287, 5.629, 10.692], [3.546, 0.04, 10.713], [2.626, 2.059, 11.013], [1.01, 0.335, 11.172], [4.378, 3.672, 11.142], [6.48, 2.904, 11.252], [5.29, 6.167, 11.352], [7.469, 4.997, 11.357], [5.947, 0.75, 11.409], [1.906, 4.152, 11.523], [1.353, 6.175, 13.021], [3.623, 5.384, 13.07], [6.949, 6.937, 13.032], [2.269, 0.754, 13.116], [7.682, 1.398, 13.174], [4.515, 7.735, 13.149], [5.299, 2.305, 13.188], [5.957, 4.654, 13.223], [0.406, 3.72, 13.27], [2.955, 3.057, 13.359], [1.34, 2.221, 14.965], [0.61, 7.704, 14.896], [6.09, 0.672, 14.91], [5.265, 6.203, 14.91], [2.924, 6.949, 14.89], [2.088, 4.64, 14.925], [7.608, 5.402, 14.925], [6.809, 3.019, 15.015], [4.493, 3.848, 14.996], [3.743, 1.444, 14.972], [7.635, 1.446, 16.74], [2.146, 0.658, 16.727], [4.498, 7.729, 16.735], [6.847, 6.96, 16.708], [1.347, 6.174, 16.734], [3.69, 5.405, 16.722], [6.057, 4.622, 16.747], [0.564, 3.826, 16.728], [2.911, 3.037, 16.73], [5.273, 2.235, 16.753], [1.355, 2.248, 18.513], [0.566, 7.734, 18.523], [6.062, 0.679, 18.519], [5.276, 6.169, 18.515], [2.919, 6.951, 18.525], [2.132, 4.603, 18.517], [7.625, 5.387, 18.522], [6.847, 3.037, 18.519], [4.487, 3.817, 18.511], [3.702, 1.461, 18.52], [7.624, 1.471, 20.298], [2.131, 0.678, 20.311], [4.493, 7.728, 20.288], [6.837, 6.948, 20.311], [1.349, 6.179, 20.305], [3.707, 5.38, 20.304], [6.06, 4.592, 20.311], [0.569, 3.823, 20.32], [2.918, 3.034, 20.296], [5.283, 2.252, 20.306], [1.358, 2.272, 22.092], [0.559, 7.785, 22.097], [6.046, 0.664, 22.086], [5.238, 6.143, 22.094], [2.926, 6.956, 22.104], [2.159, 4.644, 22.089], [7.625, 5.398, 22.1], [6.848, 2.999, 22.142], [4.485, 3.792, 22.102], [3.721, 1.439, 22.042]]}, "structure_relaxed_in_r2scan": {"lattice_angstrom": [[7.841, 0.0, 0.0], [0.0, 7.841, 0.0], [-2.752, 3.412, 38.409]], "species": ["Ga", "Ga", "Ga", "Ni", "Ni", "Ni", "Ga", "Ga", "Ni", "Ni", "Ni", "Si", "Ni", "Si", "Ni", "Ni", "Si", "Si", "Ni", "Ni", "Ge", "Ni", "Ge", "Ni", "Ni", "Ge", "Ge", "Ni", "Si", "Si", "Si", "Si", "Ge", "Ge", "Ge", "Ge", "Si", "Si", "Si", "Si", "Ge", "Ge", "Ge", "Ge", "Si", "Si", "Si", "Si", "Ge", "Ge", "Ge", "Ge", "Si", "Si", "Si", "Si", "Ge", "Ge", "Ge", "Ge", "Si", "Si", "Si", "Si", "Ge", "Ge", "Ge", "Ge", "Si", "Si", "Si", "Si", "Ge", "Ge", "Ge", "Ge", "Si", "Si", "Si", "Si", "Ge", "Ge", "Ge", "Ni", "Ni", "Ni", "Ge", "Si", "Si", "Ni", "Si", "Ni", "Ni", "Si", "Ni", "Ni", "Ni", "Ni", "Ga", "Ni", "Ni", "Ni", "Ga", "Ga", "Ni", "Ga", "Ni", "Ga", "Ni", "Ni", "Ni", "Ni", "Ni", "Ni", "Ni", "Ni", "Ni", "Ni", "Ga", "Ni", "Ga", "Ni", "Ga", "Ni", "Ga", "Ni", "Ga", "Ni", "Ni", "Ni", "Ni", "Ni", "Ni", "Ni", "Ni", "Ni", "Ni", "Ni", "Ga", "Ni", "Ga", "Ni", "Ga", "Ni", "Ga", "Ni", "Ga", "Ni", "Ni", "Ni", "Ni", "Ni", "Ni", "Ni", "Ni", "Ni", "Ni", "Ni"], "cartesian_positions_angstrom": [[0.873, 1.124, -14.638], [5.682, 7.478, -14.654], [4.102, 2.918, -14.613], [1.736, 3.524, -14.529], [3.316, 0.613, -14.437], [4.977, 5.216, -14.468], [2.569, 5.952, -14.495], [7.224, 4.16, -14.51], [7.953, 6.428, -14.323], [6.412, 1.907, -14.376], [3.986, 6.855, -12.724], [4.987, 1.196, -12.724], [7.425, 7.999, -12.589], [6.232, 5.955, -12.575], [5.537, 3.632, -12.669], [0.469, 2.442, -12.552], [2.087, 0.608, -12.477], [1.543, 4.382, -12.507], [1.695, 6.426, -11.668], [3.123, 2.621, -12.353], [3.82, 4.803, -11.49], [6.331, 1.995, -11.025], [7.239, 4.046, -11.029], [5.612, 7.549, -10.967], [7.537, 6.186, -10.397], [0.279, 0.685, -10.392], [3.892, 1.308, -10.36], [3.624, 6.557, -10.077], [1.956, 1.705, -8.944], [1.648, 5.86, -9.236], [5.642, 6.042, -9.105], [5.815, 2.009, -8.893], [2.008, 7.646, -7.55], [1.838, 3.886, -7.8], [5.763, 4.061, -7.66], [5.881, 0.014, -7.54], [3.802, 3.924, -6.293], [3.935, -0.013, -6.176], [-0.071, 3.924, -6.289], [0.016, -0.015, -6.203], [3.921, 5.881, -4.852], [3.921, 1.96, -4.852], [0.0, 5.881, -4.852], [0.0, 1.96, -4.852], [5.881, 1.96, -3.465], [5.881, 5.881, -3.465], [1.96, 1.96, -3.465], [1.96, 5.881, -3.465], [5.881, 3.921, -2.079], [5.881, 0.0, -2.079], [1.96, 3.921, -2.079], [1.96, 0.0, -2.079], [0.0, 0.0, -0.693], [0.0, 3.921, -0.693], [3.921, 0.0, -0.693], [3.921, 3.921, -0.693], [0.0, 1.96, 0.693], [0.0, 5.881, 0.693], [3.921, 1.96, 0.693], [3.921, 5.881, 0.693], [1.96, 5.881, 2.079], [1.96, 1.96, 2.079], [5.881, 5.881, 2.079], [5.881, 1.96, 2.079], [1.96, 0.0, 3.465], [1.96, 3.921, 3.465], [5.881, 0.0, 3.465], [5.881, 3.921, 3.465], [3.921, 3.921, 4.852], [3.921, 0.0, 4.852], [7.841, 3.921, 4.852], [7.841, 0.0, 4.852], [3.926, 5.897, 6.214], [3.947, 1.94, 6.192], [7.852, 5.856, 6.302], [7.913, 1.975, 6.286], [2.036, 5.621, 7.666], [2.087, 2.229, 7.676], [5.866, 2.01, 7.647], [5.82, 5.91, 7.689], [5.057, 3.942, 8.875], [2.032, 0.17, 8.936], [5.27, 0.021, 9.066], [2.693, 3.905, 9.124], [7.25, 1.527, 9.442], [1.29, 5.963, 9.752], [0.505, 3.566, 9.728], [7.212, 7.027, 10.408], [3.31, 5.639, 10.701], [3.591, 0.066, 10.734], [2.674, 2.087, 10.987], [1.06, 0.372, 11.121], [4.417, 3.664, 11.142], [6.55, 2.93, 11.305], [5.299, 6.216, 11.374], [7.476, 5.032, 11.353], [5.968, 0.781, 11.412], [1.926, 4.155, 11.535], [1.353, 6.163, 13.042], [3.623, 5.395, 13.073], [6.982, 6.97, 13.039], [2.272, 0.77, 13.101], [7.696, 1.404, 13.193], [4.533, 7.751, 13.166], [5.299, 2.319, 13.193], [5.958, 4.69, 13.223], [0.374, 3.719, 13.243], [2.958, 3.064, 13.37], [1.343, 2.239, 14.981], [0.62, 7.716, 14.923], [6.092, 0.681, 14.935], [5.27, 6.215, 14.931], [2.927, 6.964, 14.903], [2.092, 4.652, 14.94], [7.607, 5.415, 14.947], [6.81, 3.028, 15.036], [4.501, 3.862, 15.01], [3.743, 1.46, 14.992], [7.64, 1.458, 16.745], [2.148, 0.673, 16.748], [4.495, 7.747, 16.742], [6.847, 6.972, 16.731], [1.353, 6.185, 16.741], [3.698, 5.416, 16.739], [6.059, 4.629, 16.757], [0.568, 3.84, 16.745], [2.913, 3.051, 16.736], [5.272, 2.247, 16.777], [1.359, 2.257, 18.523], [0.569, 7.748, 18.534], [6.066, 0.691, 18.531], [5.276, 6.185, 18.526], [2.92, 6.967, 18.537], [2.137, 4.618, 18.526], [7.625, 5.402, 18.534], [6.85, 3.044, 18.528], [4.486, 3.829, 18.526], [3.704, 1.471, 18.537], [7.619, 1.483, 20.322], [2.128, 0.696, 20.328], [4.499, 7.744, 20.308], [6.836, 6.97, 20.321], [1.347, 6.196, 20.321], [3.707, 5.395, 20.302], [6.063, 4.596, 20.315], [0.578, 3.826, 20.317], [2.917, 3.039, 20.306], [5.285, 2.254, 20.314], [1.351, 2.294, 22.116], [0.562, 7.801, 22.115], [6.046, 0.673, 22.141], [5.252, 6.143, 22.081], [2.935, 6.973, 22.108], [2.145, 4.652, 22.084], [7.624, 5.403, 22.079], [6.841, 3.018, 22.149], [4.474, 3.788, 22.081], [3.733, 1.444, 22.074]]}}], "notes_on_the_results": {"notes": ["in its cell the two crystals have mixed, so the interface isn't abrupt: the barrier there is that of the mixed layer found, and not of the contact's own crystal and face, and the interface energy includes the heat of that reaction, as far as this thin cell and short search let it go", "the search could add or remove atoms at the chemical potentials given, as if from a reservoir, and the interface energy includes what that gained; had the two crystals been their only source, with pure elements left over, the same cells would give 0.61 J/m², or less if those elements reacted in turn", "the learned potential has no spin; in r²SCAN the moments were started parallel, and some may have turned over; no other start was tried, though another order may lie lower, and the real crystal may be antiferromagnetic or nonmagnetic"]}, "run_times": ["structure search with the learned potential PET-MAD (158 atoms): 1,031 s on 16 vCPUs (AMD EPYC).", "r²SCAN relaxation in our DFT code (158 atoms): 681 s on 16 vCPUs (AMD EPYC).", "r²SCAN single point in our DFT code (158 atoms): 1,847 s on 60 vCPUs (AMD EPYC).", "r²SCAN relaxation of the bulk contact, strained and unstrained, in our DFT code (4 atoms): 63 s on 4 vCPUs (Intel Xeon)."]}